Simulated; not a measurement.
{"formula": "SrPdF4", "space_group": "I4/mcm", "property": "orbital make-up of the electronic states", "method": {"name": "r²SCAN, with Löwdin's projections of the states", "program": "our DFT code", "known_error": "In our tests on 61 crystals, our DFT code and VASP agreed within 0.05 eV on a centre and 1 point on a share nine times in ten, but another choice of orbitals often changes a share by 10 to 60% of itself, and typically moves a centre by 0.1 eV, or by 0.3 for an early metal's d and 0.7 for a metal's p."}, "notes": ["Our DFT code projects the states on free atoms' orbitals, made orthogonal by Löwdin's method, and our own script averages over energy, so counts and shares are approximate.", "A shell's centre is the mean energy of the middle 80% of its filled states, over all its element's atoms, and its marks are the means around their 10% and 90% points. Its count includes its share of the bonds, so a formally empty shell has one too.", "What a shell has below the lowest energy that is counted, as in the 2s bands of N, O and F, is left out, so its count can be short.", "Energies are from the valence-band top, and states are counted down to −12 eV. A shell may have gaps between its marks, so its centre is a mean and needn't be a level. Weight in a distant band can pull a mark far out, and the centre too.", "The shares of the highest filled and the lowest empty state are means over any states that are degenerate with them. Those within 0.3 eV can differ, since a flatter band nearby can outweigh that state.", "The rest of the states lies in shells that aren't named, such as most elements' outer s, or in no orbital, as between the atoms. Most metals' empty p shells aren't projected on, so their neighbours' counts and shares take in part of that weight.", "The empty d shell of Sr is projected on for the shares, and not for the counts.", "The d shell of Sr is wide enough to take in part of the neighbours' states, so its weight in the filled states can be too high.", "The remaining notes are on the crystal's structure and ground state.", "In our tests on compounds of Rh, Ir, Pd, Pt or Au with oxygen or a halogen, the gap in r²SCAN was typically 30 to 50% narrower than HSE06's, which may itself be too wide."], "structure": {"cell": {"a": 5.827, "c": 10.678}, "sites": [["Sr", "4a", 0, 0, 0.25], ["Pd", "4d", 0, 0.5, 0], ["F", "16l", 0.1698, 0.6698, 0.1319]], "relaxed_in": "r²SCAN", "starting_structure": "a calculated one from the Materials Project"}, "values": {"filled_shells": {"Pd 4d": {"electrons_per_atom": 8.4, "centre_eV": -1.28, "lower_mark_eV": -5.5, "upper_mark_eV": -0.1}, "F 2p": {"electrons_per_atom": 5.7, "centre_eV": -4.31, "lower_mark_eV": -5.7, "upper_mark_eV": -2.7}}, "shares_within_0.3_eV_of_the_valence_band_top_percent": {"Pd 4d": 78, "F 2p": 14, "Sr 4d": 1, "the rest": 7}, "shares_within_0.3_eV_of_the_conduction_band_bottom_percent": {"Pd 4d": 64, "F 2p": 29, "Sr 4d": 2, "the rest": 6}, "shares_of_the_highest_filled_state_percent": {"Pd 4d": 75, "F 2p": 19, "the rest": 6}, "shares_of_the_lowest_empty_state_percent": {"Pd 4d": 65, "F 2p": 24, "Sr 4d": 5, "the rest": 6}}, "ground_state": {"method": "r²SCAN", "program": "our DFT code", "energy_above_hull_meV_per_atom": 0, "magnetic_order": "none"}, "run_times": {"this_property": ["Our DFT code, r²SCAN single point with density of states, 2 runs (12 atoms, 5×5×5 k-mesh, 11×11×11 k-mesh for the density of states): 11 to 14 s each on 16 vCPUs (Intel Xeon).", "Of these, the runs added for the analysis of the shells used 3.7 vCPU-minutes.", "Of these, the runs added for the analysis of the band edges used 2.9 vCPU-minutes."]}}